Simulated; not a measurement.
{"material": "amorphous SiO₂/largely crystalline HfO₂ with an oxide layer of 50% Bi and 50% Ge", "family": "dipole layers between amorphous silica and largely crystalline hafnia", "design": {"dopant": "Ge", "codopant": "Bi", "share": 50}, "added_cations_1e14_per_cm2": {"Bi": 3.63, "Ge": 3.63}, "method": "Learned potentials made this structure. NEP89 quenched the two films, and PET-MAD relaxed them, and then, with every mass set to 25 u, melted the middle of the stack at 5000 K, held it at 3200 K for 4.5 ps, cooled it to 1400 K in 9 ps and then to 100 K, and relaxed it. r²SCAN at 500 eV (PAW, Γ point, dipole correction) then relaxed it for up to 12 steps, towards 0.12 eV/Å. Atoms tagged 0 stayed where the potentials put them, and those tagged 2 moved as one body. The undoped stacks' and crystalline oxides' values were calculated beforehand in the DFT code, with the same PAW files. A threshold shift is the vacuum step of a blank, which is the same stack with a layer of HfO₂, less this stack's.", "check_against_measurements": "This method missed its check: for six elements, differences between mean shifts were 0.32 V off, where 0.25 was allowed and predicting no change gives 0.44. That supports a large change's direction, and not its size. The other quantities are unchecked. No measured shift was compared for Bi. No measured shift was compared for Ge.", "limits": "There is no silicon channel, gate metal or fixed charge, and the layer was put at the interface by hand. The potentials have no explicit long-range electrostatics. PET-MAD's energies favour large dipoles more than r²SCAN's do, so it probably exaggerates differences between layers. The slab's free faces can set its gap. The melt's height is fixed by an assumed volume for each oxide, which the added thickness mostly repeats.", "note": "This is one small glass. Its step scatters from glass to glass by 0.6 to 1.2 V, depending on the layer, so only the mean of many is a prediction. A state's shares are as the DFT code divides it among the atoms, and another division would give other shares.", "zero_of_the_shifts": "The blank only adds HfO₂ to HfO₂, which should shift nothing, yet its vacuum step lies 0.26 ± 0.05 V from that of the stack with no layer, for an unknown cause. So the zero of these shifts is unsure by about that much, and those from the blank were mostly more negative than the measured ones.", "threshold_shift_of_all_cells_V": {"mean": -0.493, "standard_error": 0.067, "cells": 128, "mean_from_the_stack_with_no_layer": -0.228}, "r2SCAN": {"vacuum_step_hafnia_less_silica_eV": -1.946, "slab_gap_eV": 3.096, "highest_filled_state_shares": {"Si": 0.07, "O": 0.93, "Hf": 0.0, "Bi": 0.0, "Ge": 0.0}, "lowest_empty_state_shares": {"Si": 0.02, "O": 0.49, "Hf": 0.08, "Bi": 0.35, "Ge": 0.05}, "threshold_shift_V": 0.345, "largest_force_left_eV_per_angstrom": 0.72, "dopants": {"Bi": {"effective_coordination_number": 3.68, "oxygen_bond_angstrom": 2.173, "share_of_its_oxygens_on_Si": 0.21, "share_of_its_oxygens_on_Hf": 0.71}, "Ge": {"effective_coordination_number": 3.97, "oxygen_bond_angstrom": 1.75, "share_of_its_oxygens_on_Si": 0.38, "share_of_its_oxygens_on_Hf": 0.56}}, "Si_O_Si_bridges": 40, "oxygens_on_one_Si": 15, "O_O_bonds": 0}, "structure_from_the_learned_potentials": {"cell_angstrom": [10.5, 10.5, 29.0], "elements": "Si Si Si Si O Si O O O O O O O O Si O Si O O O O Si Si O Si O Si Si O Si O Si O O Si O O Si Si O Si O O O Si O Si O O O O O O O O Si O O O Si O O O O O O Si O O O Si O O O O Hf Hf Hf O O Hf O Hf O Hf O O Hf O O Hf Hf O O Hf Hf O O Hf Hf O O O O Hf O O Hf O Hf O O Hf O O O O O O O Hf O O O O Hf Hf O O O O O Hf Hf O O O O O O O O Hf Hf Bi Ge O O O Ge O O Ge O Bi O O O O Bi O O Ge O Bi O", "tags": "1011010101001010100110011001000000101001000111001101111100101101010111101222222221111221111221211111112211122121212122121112112122111222121222221111111111111111111111", "positions_angstrom": [[7.052, 1.901, 9.642], [0.029, 0.477, 6.058], [0.997, 10.345, 12.139], [1.936, 0.473, 9.627], [0.359, 4.674, 5.419], [8.207, 2.716, 12.28], [9.82, 3.483, 7.441], [7.967, 2.001, 13.668], [0.684, 6.24, 7.628], [7.76, 1.357, 11.256], [0.181, 1.954, 5.406], [3.672, 9.9, 7.71], [0.178, 7.155, 10.033], [10.15, 7.222, 5.43], [4.791, 3.848, 9.316], [7.643, 7.976, 5.508], [10.387, 5.935, 9.003], [6.54, 6.491, 7.306], [8.519, 3.264, 5.138], [6.932, 0.74, 8.66], [1.848, 0.149, 13.455], [5.299, 6.483, 8.317], [2.772, 0.63, 7.108], [10.27, 5.618, 12.593], [8.498, 10.273, 11.466], [7.267, 3.893, 7.36], [9.726, 9.904, 8.579], [3.162, 4.94, 11.528], [4.418, 3.445, 7.809], [9.18, 8.419, 5.934], [9.658, 9.838, 5.258], [4.358, 3.107, 6.239], [4.987, 6.878, 5.227], [2.139, 1.494, 8.336], [2.395, 6.603, 16.386], [1.559, 10.446, 6.266], [2.573, 7.921, 9.339], [0.732, 6.16, 5.998], [6.57, 6.749, 5.717], [5.085, 7.991, 9.009], [3.713, 6.039, 5.89], [9.44, 8.628, 7.553], [3.912, 6.239, 7.494], [5.687, 2.723, 10.045], [3.775, 8.973, 9.032], [1.39, 8.808, 11.681], [8.556, 4.02, 8.315], [9.779, 0.637, 7.502], [6.478, 8.36, 14.768], [1.981, 4.005, 12.248], [2.232, 6.563, 5.497], [1.378, 1.027, 11.035], [5.555, 5.302, 9.383], [7.529, 9.326, 12.348], [8.234, 3.07, 9.567], [7.404, 8.084, 13.456], [7.074, 5.351, 5.067], [8.817, 5.601, 8.638], [9.791, 2.98, 12.027], [9.993, 3.36, 5.829], [4.573, 4.273, 17.813], [3.341, 10.198, 10.073], [3.708, 4.437, 5.542], [0.779, 9.905, 9.143], [3.584, 1.677, 6.15], [4.538, 5.091, 12.362], [7.146, 3.866, 5.735], [3.433, 4.133, 10.156], [0.391, 4.614, 9.889], [8.834, 9.829, 9.945], [1.634, 7.612, 10.607], [5.812, 2.971, 5.505], [0.074, 1.704, 15.598], [0.711, 6.616, 23.88], [7.714, 6.616, 23.873], [4.214, 10.497, 22.403], [5.963, 2.662, 23.503], [7.714, 10.499, 22.404], [5.964, 4.132, 22.11], [9.466, 6.661, 21.918], [9.463, 2.661, 23.51], [3.354, 0.573, 15.349], [0.662, 2.176, 17.444], [1.132, 6.063, 15.522], [2.116, 7.139, 19.827], [5.965, 6.66, 21.917], [9.464, 4.133, 22.119], [5.994, 4.785, 19.183], [5.229, 1.394, 17.614], [4.147, 5.167, 20.202], [6.934, 9.162, 16.711], [7.714, 5.247, 22.4], [7.71, 3.809, 23.93], [1.325, 2.693, 19.419], [0.714, 5.249, 22.406], [10.033, 6.208, 14.412], [6.94, 4.493, 17.199], [3.923, 2.478, 19.642], [4.975, 4.495, 15.847], [2.435, 1.032, 19.888], [6.37, 4.973, 14.522], [6.164, 9.64, 18.674], [2.46, 1.413, 21.92], [2.462, 9.385, 22.119], [9.374, 9.683, 19.343], [7.358, 0.248, 15.811], [2.359, 8.22, 16.128], [0.712, 10.499, 22.406], [5.965, 1.41, 21.92], [5.866, 8.11, 19.926], [2.46, 6.664, 21.922], [2.336, 6.192, 18.004], [4.214, 5.248, 22.401], [6.809, 2.861, 19.451], [4.215, 6.614, 23.876], [6.816, 6.847, 12.528], [9.463, 9.384, 22.114], [4.214, 3.807, 23.928], [4.223, 0.068, 20.334], [5.964, 9.382, 22.113], [5.8, 1.109, 19.547], [4.134, 3.098, 14.851], [6.119, 6.716, 18.639], [0.713, 1.367, 23.881], [0.762, 5.552, 20.252], [9.356, 6.567, 19.769], [2.463, 2.661, 23.506], [7.848, 5.216, 20.243], [7.712, 9.058, 23.931], [0.71, 9.059, 23.931], [0.706, 0.041, 20.318], [3.869, 8.007, 19.887], [2.877, 4.028, 18.888], [2.462, 7.912, 23.507], [4.214, 9.056, 23.93], [0.714, 3.81, 23.933], [7.808, 0.422, 20.246], [7.714, 1.367, 23.88], [8.697, 9.078, 17.6], [4.213, 1.365, 23.875], [2.464, 4.134, 22.117], [9.463, 1.412, 21.924], [5.964, 7.91, 23.503], [9.462, 7.911, 23.503], [8.954, 2.515, 19.891], [0.334, 4.311, 11.61], [9.186, 6.278, 17.8], [9.622, 3.548, 17.752], [2.401, 0.584, 17.863], [6.241, 5.218, 12.832], [9.035, 4.807, 15.319], [8.1, 8.144, 20.087], [8.644, 4.847, 17.031], [8.88, 7.749, 14.073], [2.218, 2.205, 14.421], [2.421, 6.387, 11.377], [0.336, 8.082, 19.528], [2.155, 3.393, 17.03], [4.736, 9.377, 16.555], [3.674, 8.986, 14.711], [9.661, 1.036, 18.405], [7.281, 4.024, 12.032], [3.957, 0.432, 17.001], [9.875, 10.454, 12.293], [8.36, 2.022, 15.677], [3.774, 6.063, 15.709]]}, "structure_after_r2SCAN": {"cell_angstrom": [10.5, 10.5, 29.0], "elements": "Si Si Si Si O Si O O O O O O O O Si O Si O O O O Si Si O Si O Si Si O Si O Si O O Si O O Si Si O Si O O O Si O Si O O O O O O O O Si O O O Si O O O O O O Si O O O Si O O O O Hf Hf Hf O O Hf O Hf O Hf O O Hf O O Hf Hf O O Hf Hf O O Hf Hf O O O O Hf O O Hf O Hf O O Hf O O O O O O O Hf O O O O Hf Hf O O O O O Hf Hf O O O O O O O O Hf Hf Bi Ge O O O Ge O O Ge O Bi O O O O Bi O O Ge O Bi O", "tags": "1011010101001010100110011001000000101001000111001101111100101101010111101222222221111221111221211111112211122121212122121112112122111222121222221111111111111111111111", "positions_angstrom": [[6.987, 1.925, 9.563], [0.029, 0.477, 6.058], [0.847, 10.341, 12.143], [1.931, 0.484, 9.655], [0.359, 4.674, 5.419], [8.13, 2.721, 12.165], [9.82, 3.483, 7.441], [7.858, 1.951, 13.524], [0.684, 6.24, 7.628], [7.657, 1.362, 11.148], [0.181, 1.954, 5.406], [3.672, 9.9, 7.71], [0.139, 7.181, 10.019], [10.15, 7.222, 5.43], [4.756, 3.867, 9.315], [7.643, 7.976, 5.508], [10.378, 5.948, 8.997], [6.54, 6.491, 7.306], [8.519, 3.264, 5.138], [6.866, 0.83, 8.512], [1.44, 0.094, 13.609], [5.299, 6.483, 8.317], [2.772, 0.63, 7.108], [10.164, 5.564, 12.596], [8.357, 10.284, 11.361], [7.267, 3.893, 7.36], [9.726, 9.904, 8.579], [3.104, 4.967, 11.5], [4.418, 3.445, 7.809], [9.18, 8.419, 5.934], [9.658, 9.838, 5.258], [4.358, 3.107, 6.239], [4.987, 6.878, 5.227], [2.139, 1.494, 8.336], [2.074, 7.018, 16.331], [1.559, 10.446, 6.266], [2.543, 7.942, 9.336], [0.732, 6.16, 5.998], [6.57, 6.749, 5.717], [5.07, 7.987, 9.019], [3.713, 6.039, 5.89], [9.44, 8.628, 7.553], [3.912, 6.239, 7.494], [5.642, 2.736, 10.044], [3.763, 8.973, 9.03], [1.339, 8.817, 11.697], [8.556, 4.02, 8.315], [9.779, 0.637, 7.502], [6.511, 8.531, 14.79], [1.926, 4.039, 12.227], [2.232, 6.563, 5.497], [1.405, 1.007, 11.097], [5.542, 5.306, 9.387], [7.358, 9.374, 12.245], [8.193, 3.084, 9.562], [7.334, 8.203, 13.43], [7.074, 5.351, 5.067], [8.817, 5.601, 8.638], [9.724, 2.946, 11.931], [9.993, 3.36, 5.829], [4.126, 4.575, 17.736], [3.337, 10.193, 10.079], [3.708, 4.437, 5.542], [0.746, 9.93, 9.2], [3.584, 1.677, 6.15], [4.492, 5.145, 12.307], [7.146, 3.866, 5.735], [3.384, 4.153, 10.131], [0.38, 4.631, 9.881], [8.726, 9.82, 9.858], [1.592, 7.638, 10.597], [5.812, 2.971, 5.505], [-0.647, 2.071, 15.627], [0.174, 6.952, 23.887], [7.178, 6.951, 23.88], [3.678, 10.833, 22.41], [5.427, 2.997, 23.51], [7.177, 10.834, 22.411], [5.427, 4.468, 22.117], [8.929, 6.996, 21.924], [8.926, 2.997, 23.517], [2.962, 1.038, 15.372], [-0.004, 2.434, 17.422], [0.994, 6.192, 15.426], [1.614, 7.426, 19.8], [5.428, 6.995, 21.924], [8.928, 4.468, 22.126], [5.486, 5.13, 19.198], [4.707, 1.706, 17.625], [3.577, 5.465, 20.145], [6.474, 9.5, 16.624], [7.178, 5.582, 22.407], [7.173, 4.145, 23.937], [0.86, 3.025, 19.312], [0.177, 5.584, 22.413], [9.886, 6.344, 14.323], [6.521, 4.993, 17.211], [3.425, 2.8, 19.614], [4.714, 5.062, 15.865], [1.915, 1.348, 19.867], [6.189, 4.852, 14.484], [5.629, 9.96, 18.667], [1.924, 1.748, 21.927], [1.926, 9.721, 22.126], [8.856, 9.982, 19.357], [6.768, 0.69, 15.878], [1.766, 8.591, 15.973], [0.175, 10.835, 22.413], [5.429, 1.745, 21.927], [5.339, 8.473, 19.936], [1.923, 6.999, 21.929], [1.908, 6.556, 17.925], [3.677, 5.583, 22.408], [6.293, 3.186, 19.41], [3.679, 6.95, 23.883], [6.748, 6.881, 12.629], [8.926, 9.719, 22.121], [3.678, 4.142, 23.935], [3.703, 0.4, 20.347], [5.428, 9.717, 22.12], [5.272, 1.418, 19.513], [3.724, 3.738, 14.916], [5.572, 7.043, 18.69], [0.176, 1.702, 23.888], [0.226, 5.88, 20.259], [8.852, 6.893, 19.793], [1.927, 2.996, 23.513], [7.322, 5.549, 20.25], [7.176, 9.393, 23.938], [0.174, 9.394, 23.938], [0.18, 0.399, 20.326], [3.338, 8.32, 19.941], [2.443, 4.294, 18.789], [1.926, 8.247, 23.514], [3.678, 9.392, 23.937], [0.177, 4.145, 23.94], [7.278, 0.756, 20.255], [7.177, 1.702, 23.886], [8.184, 9.428, 17.61], [3.676, 1.7, 23.882], [1.927, 4.469, 22.124], [8.926, 1.748, 21.93], [5.427, 8.245, 23.51], [8.926, 8.246, 23.51], [8.396, 2.831, 19.919], [0.275, 4.295, 11.59], [8.785, 6.633, 17.826], [9.102, 3.879, 17.748], [1.953, 0.76, 17.899], [6.18, 5.24, 12.808], [8.739, 5.165, 15.333], [7.583, 8.474, 20.099], [8.243, 5.239, 17.012], [8.88, 7.94, 13.873], [1.916, 2.828, 14.74], [2.365, 6.414, 11.37], [-0.165, 8.407, 19.548], [1.656, 3.489, 16.862], [4.275, 9.657, 16.439], [3.008, 9.47, 14.52], [9.116, 1.352, 18.455], [7.257, 4.084, 12.004], [3.502, 0.65, 17.017], [9.733, 10.459, 12.162], [7.737, 2.452, 15.509], [3.562, 6.657, 15.773]]}, "run_times": ["melt and quench of 2 cells with the learned potential PET-MAD, 64 runs (166 atoms): 2,166 to 7,622 s each on 4 vCPUs (AMD EPYC, Intel Xeon).", "r²SCAN relaxation, 128 runs (166 atoms): 136 to 1,329 s each on 16 vCPUs (AMD EPYC, Intel Xeon).", "HSE06 single point, 4 runs (166 atoms): 404 to 640 s each on 16 vCPUs (AMD EPYC, Intel Xeon)."]}